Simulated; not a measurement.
{"formula": "CdZn4Te4S", "space_group": "Imm2", "property": "point defect", "of": {"defect": "V on Zn's site", "site": ["Zn", "4d", 0, 0.4078, 0.0528]}, "method": {"name": "r²SCAN+rVV10 supercell at one k-point, searched from several starting structures in PBEsol, corrected for its size, and set against HSE06's band edges", "program": "VASP 6.6.1, with our DFT code for the band edges and the permittivity, and pydefect 0.10.1 for the correction", "known_error": "Twenty-nine levels of Ti to Cu, nearly all in tetrahedral semiconductors, were 0.2 eV from measured ones on average, but both in gaps of over 3.5 eV were 0.8 too high; formation energies were 0.5 eV off for Schottky and Frenkel pairs, nearly all in halides, and a like calculation of neutral oxygen vacancies was 0.8 eV off."}, "notes": ["Charges from +3 to −3 were calculated, in a supercell of 50 atoms whose images lie 10.5 Å apart. There, at one mean-value k-point, away from Γ, VASP relaxed 43 defect structures with PBEsol, and then, with r²SCAN+rVV10, the best at each charge that the defect held. A relaxation stops, often at its first step in the second functional, once it is predicted to gain under 4 meV more in the first or 8 meV in the second, and that gain is counted. One that runs out of steps may have up to 50 meV left. The size correction (after Kumagai and Oba) uses a static permittivity of 10.2 to 10.3 by axis. Of two sites it is on the one that is lowest at a charge of +3, by 0.18 eV in PBEsol. Its other charges were started only there, and on another site its levels may differ.", "Only the nearest neighbours are listed, so longer bonds may be left out.", "The remaining notes are on the crystal's structure and ground state.", "The gap in r²SCAN+rVV10 is typically 20 to 30% too narrow, by our tests.", "With spin–orbit coupling a gap in r²SCAN+rVV10 is usually too narrow, so it needn't be nearer the real one than the gap without."], "caution": "Some of these results are doubtful; see the notes after them.", "values": {"host_band_gap_eV": 2.01, "stable_charges": [1, 0], "further_charges_may_be_stable": true, "transition_levels": [{"charges": "+1/0", "above_valence_band_eV": 0.86, "below_conduction_band_eV": 1.15}], "formation_energy_with_fermi_level_at_valence_band_top_eV": {"+1": 0.62, "0": 1.48, "-1": 3.5, "-2": 5.9}, "formation_energy_with_fermi_level_in_mid_gap_eV": 1.48, "growth_for_these_energies": {"favours_the_defect": "most", "chemical_potentials_from_elements_at_0_K_eV": {"V": -0.76, "Zn": -0.04}, "in_equilibrium_with": ["the phases into which the crystal would decompose, in its place", "solid ZnS from the Materials Project", "solid VS from the Materials Project"]}, "unpaired_electrons": {"+1": 2, "0": 3}, "capture_of_a_carrier": {"charge_before": 1, "captures": "electron", "zero_phonon_line_eV": 1.15, "relaxation_energy_eV": 0.25, "mean_phonon_energy_meV": 24, "huang_rhys_factor": 10.5, "classical_barrier_to_nonradiative_capture_eV": 0.83, "emission_peak_if_radiative_eV": 0.9, "emission_width_at_300_K_eV": 0.28}}, "structure": {"cell": {"a": 4.276, "b": 21.19, "c": 6.039}, "sites": [["Cd", "2a", 0, 0, 0], ["Zn", "4d", 0, 0.2031, 0.0543], ["Zn", "4d", 0, 0.4078, 0.0528], ["Te", "4d", 0, 0.1009, 0.3018], ["Te", "4d", 0, 0.3045, 0.3023], ["S", "2b", 0, 0.5, 0.2638]], "relaxed_in": "r²SCAN+rVV10", "starting_structure": "a calculated one, made by putting other elements into a structure from the Materials Project or the Crystallography Open Database and relaxing it with the learned potential PET-OMat"}, "ground_state": {"method": "r²SCAN+rVV10", "program": "our DFT code", "energy_above_hull_meV_per_atom": 28, "magnetic_order": "none"}, "notes_on_the_results": {"notes": ["Aligned by the mean electrostatic potential, HSE06's valence-band top lies 0.26 eV below r²SCAN+rVV10's, and its conduction-band bottom 0.22 eV above r²SCAN+rVV10's, whose gap is 1.53 eV with the supercell's settings. These values leave out spin–orbit coupling, which narrows the ground state's gap by 0.20 eV. Unless it is said below, a deep level stays put while those edges move, so its depth changes by that edge's shift.", "No negative state was found to be stable in the gap (though the crossing (0/−1) lies only 0.01 eV inside the conduction band).", "At a charge of +1, with two unpaired electrons and 87% of the atoms' spin on one V, it has 1 S at 2.31 Å and 3 Te at 2.67 Å, where Zn had 1 S at 2.33 Å and 3 Te at 2.63 to 2.66 Å. At a charge of 0, with three unpaired electrons and 92% of the atoms' spin on one V, it has 1 S at 2.35 Å and 3 Te at 2.75 Å, where Zn had 1 S at 2.33 Å and 3 Te at 2.63 to 2.66 Å, and lies 0.3 Å off the site.", "These energies put the crystal 28 meV per atom above its competing phases of other formulas, which is within the functional's error, so it is taken as level with them, which narrows the chemical potentials' range or fixes them.", "At a charge of +1 the defect can capture an electron from the conduction-band bottom, which frees 1.15 eV. The atoms then move, by 3.4 amu^½ Å in mass-weighted distance, and give 0.25 eV to phonons, so the emission peaks at 0.90 eV. Of that relaxation, 0.07 eV is the correction for the cell's size, mostly for the ions' polarisation beyond it. The motion and its forces are only those within the cell. By the forces that set off that motion, the phonons' mean energy is 24 meV, and so the Huang–Rhys factor is 10. That makes the band 0.18 eV wide at half its height in the cold, and 0.28 eV at 300 K. The two states' parabolas cross 0.83 eV up, which is the classical barrier to capture without light. Any error in HSE06's gap passes into these energies. Stiff modes rule the phonons' mean energy, so the Huang–Rhys factor is a lower bound. This isn't the light of a transition within V's own d or f shells, which wasn't calculated. In our tests in GaN, this method's emission peaks were 0.15 to 0.9 eV too low.", "Where V has a partly filled d or f shell, its levels are less sure, since r²SCAN misplaces such a shell. At a charge of +3 a state with two unpaired electrons lay lowest in PBEsol, but had some of its charge in a band. So the one that was kept, with no unpaired electrons, may be an excited state, and that charge more stable than it seems.", "With the Fermi level at the valence-band top, the formation energy is 1.93 eV at a charge of +3 and 8.89 eV at −3. By these runs those charges are never stable, and in a larger cell the defect may not keep them."]}, "run_times": {"this_property": ["Our DFT code, r²SCAN single point (10 atoms, 36 k-points): 5 s on 4 vCPUs (AMD EPYC 9R45).", "Our DFT code, r²SCAN single point (10 atoms, 200 k-points): 8 s on 16 vCPUs (Intel Xeon).", "Our DFT code, r²SCAN single point with band energies, 3 runs (10 atoms): from 15 s (36 k-points, bands at 4 k-points) to 32 s (36 k-points, bands at 60 k-points) on 4 vCPUs (Intel Xeon), summing to 68 s.", "Our DFT code, HSE06 single point with band energies (10 atoms, 48 k-points, bands at 1 k-point): 57 s on 16 vCPUs (AMD EPYC).", "Our DFT code, r²SCAN DFPT Γ-point phonons, permittivity and Born charges with their ground state (10 atoms, 64 k-points, 432-point k-mesh for the density and further k-points of its own for the field's response): 7 s on one H100 GPU.", "pydefect, finite-size charge corrections, 48 runs: 2 to 3 s each on 4 vCPUs, summing to 1.9 min.", "Its runs, timed or not, include those on the perfect crystal, and any on an element, but not those behind its hull of competing phases."]}}